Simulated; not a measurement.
{"material": "amorphous SiO₂/largely crystalline HfO₂ with an oxide layer of 75% Al and 25% Ti", "family": "dipole layers between amorphous silica and largely crystalline hafnia", "design": {"dopant": "Al", "codopant": "Ti", "share": 25}, "added_cations_1e14_per_cm2": {"Al": 5.44, "Ti": 1.81}, "method": "Learned potentials made this structure. NEP89 quenched the two films, and PET-MAD relaxed them, and then, with every mass set to 25 u, melted the middle of the stack at 5000 K, held it at 3200 K for 4.5 ps, cooled it to 1400 K in 9 ps and then to 100 K, and relaxed it. r²SCAN at 500 eV (PAW, Γ point, dipole correction) then relaxed it for up to 12 steps, towards 0.12 eV/Å. Atoms tagged 0 stayed where the potentials put them, and those tagged 2 moved as one body. The undoped stacks' and crystalline oxides' values were calculated beforehand in the DFT code, with the same PAW files. A threshold shift is the vacuum step of a blank, which is the same stack with a layer of HfO₂, less this stack's.", "check_against_measurements": "This method missed its check: for six elements, differences between mean shifts were 0.32 V off, where 0.25 was allowed and predicting no change gives 0.44. That supports a large change's direction, and not its size. The other quantities are unchecked. Measured with Al alone, in other stacks: +40 mV for each 10¹⁴/cm² (Suarez-Segovia et al., IEEE Electron Device Letters), and +0.12 V for 0.56 nm of its oxide (Zheng et al., IEEE Transactions on Electron Devices, 2022). Measured with Ti alone, in other stacks: about +0.25 V for 1 nm of its oxide (Maeng et al., Applied Physics Letters 96, 082905, 2010).", "limits": "There is no silicon channel, gate metal or fixed charge, and the layer was put at the interface by hand. The potentials have no explicit long-range electrostatics. PET-MAD's energies favour large dipoles more than r²SCAN's do, so it probably exaggerates differences between layers. The slab's free faces can set its gap. The melt's height is fixed by an assumed volume for each oxide, which the added thickness mostly repeats.", "note": "This is one small glass. Its step scatters from glass to glass by 0.6 to 1.2 V, depending on the layer, so only the mean of many is a prediction. A state's shares are as the DFT code divides it among the atoms, and another division would give other shares.", "zero_of_the_shifts": "The blank only adds HfO₂ to HfO₂, which should shift nothing, yet its vacuum step lies 0.26 ± 0.05 V from that of the stack with no layer, for an unknown cause. So the zero of these shifts is unsure by about that much, and those from the blank were mostly more negative than the measured ones.", "threshold_shift_of_all_cells_V": {"mean": 0.167, "standard_error": 0.069, "cells": 128, "mean_from_the_stack_with_no_layer": 0.431}, "r2SCAN": {"vacuum_step_hafnia_less_silica_eV": -1.928, "slab_gap_eV": 2.81, "highest_filled_state_shares": {"Si": 0.0, "O": 0.95, "Hf": 0.03, "Ti": 0.0, "Al": 0.02}, "lowest_empty_state_shares": {"Si": 0.0, "O": 0.21, "Hf": 0.04, "Ti": 0.74, "Al": 0.01}, "threshold_shift_V": 0.133, "largest_force_left_eV_per_angstrom": 0.091, "dopants": {"Al": {"effective_coordination_number": 4.16, "oxygen_bond_angstrom": 1.799, "share_of_its_oxygens_on_Si": 0.32, "share_of_its_oxygens_on_Hf": 0.77}, "Ti": {"effective_coordination_number": 4.39, "oxygen_bond_angstrom": 1.877, "share_of_its_oxygens_on_Si": 0.1, "share_of_its_oxygens_on_Hf": 0.9}}, "Si_O_Si_bridges": 43, "oxygens_on_one_Si": 10, "O_O_bonds": 0}, "structure_from_the_learned_potentials": {"cell_angstrom": [10.5, 10.5, 29.0], "elements": "Si O O Si O O Si O O O O O O O O O O O Si Si O Si O O O O Si Si O O Si O O Si Si O Si O Si Si O O O O Si Si O O O O O O O Si Si O O O Si Si Si O O Si O O O Si O O O Si O O O O Hf O O O O Hf O O O O Hf O O O O O O Hf O Hf O O Hf O O O O Hf Hf Hf Hf Hf O Hf Hf Hf Hf O Hf Hf Hf O Hf O O O O Hf O Hf O O O O O O O O O O Hf O O Hf O Hf O O O Ti Al Al Ti O Al Al O O O O O Al Al O O O O O O", "tags": "001001101000110110010000100110111011001001111000011011011100100101110101111211211112112222121222212212221121211121221122111221112212122211222112111111111111111111111", "positions_angstrom": [[9.808, 4.388, 6.248], [6.827, 3.411, 8.042], [9.094, 7.03, 12.542], [0.954, 9.727, 6.696], [6.502, 7.398, 5.7], [4.96, 6.632, 10.035], [2.913, 4.469, 9.372], [2.878, 5.903, 8.604], [8.555, 7.758, 10.022], [0.759, 0.532, 5.71], [5.803, 4.938, 6.252], [9.678, 7.114, 7.704], [4.61, 7.89, 15.016], [3.688, 1.416, 11.787], [9.866, 4.404, 7.863], [3.085, 8.322, 9.557], [6.084, 5.921, 16.371], [4.779, 7.23, 7.537], [6.358, 0.833, 6.684], [9.933, 1.66, 10.813], [8.28, 4.0, 5.854], [10.03, 7.358, 6.141], [0.396, 3.266, 5.756], [7.738, 0.859, 7.583], [6.477, 4.382, 10.487], [0.888, 8.255, 6.015], [6.811, 3.658, 6.446], [8.149, 7.949, 11.56], [2.149, 9.795, 11.452], [4.859, 0.7, 7.4], [0.061, 4.132, 9.267], [3.984, 7.969, 12.04], [6.553, 10.05, 16.092], [3.263, 0.778, 7.834], [5.848, 3.371, 9.36], [2.617, 4.84, 10.977], [3.914, 7.117, 8.88], [10.159, 9.804, 7.718], [5.291, 1.695, 11.734], [6.037, 6.415, 6.895], [4.265, 3.652, 8.861], [0.745, 1.245, 14.63], [5.764, 1.95, 10.163], [1.588, 3.64, 8.97], [5.193, 7.001, 11.597], [0.844, 1.93, 6.561], [7.196, 6.24, 8.054], [6.655, 10.052, 5.703], [10.175, 5.834, 5.574], [1.044, 1.526, 11.021], [0.172, 5.454, 10.206], [2.39, 1.992, 7.124], [1.538, 7.229, 11.529], [2.479, 0.793, 10.916], [7.415, 8.677, 6.097], [8.424, 9.308, 12.513], [9.686, 3.097, 10.127], [3.072, 0.843, 9.419], [9.21, 0.554, 8.23], [8.287, 7.394, 8.472], [9.959, 0.379, 14.998], [6.299, 2.237, 5.839], [8.869, 8.301, 5.453], [2.669, 8.318, 11.152], [10.222, 1.77, 7.76], [7.755, 4.51, 12.918], [5.545, 3.072, 12.558], [6.338, 4.399, 12.13], [7.6, 8.695, 7.739], [9.245, 0.52, 9.838], [2.43, 9.941, 7.364], [1.219, 5.628, 11.45], [6.931, 2.538, 16.653], [9.748, 5.559, 19.797], [6.394, 5.495, 19.822], [6.265, 9.044, 23.536], [6.493, 4.091, 17.861], [8.146, 5.651, 17.698], [2.767, 9.047, 23.538], [0.703, 3.068, 18.279], [0.52, 5.123, 12.828], [1.387, 1.65, 19.45], [0.899, 8.291, 17.917], [4.511, 6.641, 21.534], [5.929, 2.603, 19.252], [1.007, 5.566, 17.767], [4.51, 2.644, 23.11], [9.763, 6.605, 23.495], [1.013, 9.366, 21.725], [2.763, 3.792, 23.547], [3.208, 5.271, 16.09], [6.261, 1.351, 23.481], [8.408, 3.31, 18.709], [2.764, 10.481, 22.004], [1.006, 1.396, 21.525], [6.265, 10.482, 22.008], [4.509, 1.391, 21.524], [7.876, 8.185, 17.591], [9.764, 10.486, 22.011], [9.765, 9.049, 23.542], [9.594, 8.169, 19.652], [4.514, 9.364, 21.719], [8.014, 1.395, 21.528], [4.515, 7.898, 23.114], [9.865, 4.423, 17.676], [7.74, 1.655, 19.52], [1.011, 2.644, 23.115], [9.864, 9.678, 18.263], [6.258, 3.792, 23.537], [2.692, 4.197, 17.646], [0.989, 6.832, 19.387], [9.314, 5.2, 13.873], [8.016, 7.898, 23.115], [6.149, 8.024, 19.415], [6.262, 5.232, 22.014], [2.762, 5.233, 22.02], [4.428, 6.519, 19.371], [3.148, 2.603, 19.203], [1.014, 7.9, 23.12], [9.761, 1.353, 23.485], [9.622, 4.415, 15.66], [3.032, 0.219, 19.857], [6.073, 0.225, 19.89], [9.763, 5.235, 22.021], [8.017, 6.644, 21.532], [4.64, 9.727, 15.577], [8.574, 6.96, 14.973], [7.814, 0.224, 18.141], [8.014, 4.118, 21.727], [8.017, 9.366, 21.722], [2.745, 7.945, 19.764], [2.764, 6.605, 23.491], [9.729, 0.539, 19.839], [2.759, 1.35, 23.476], [1.012, 4.119, 21.733], [6.266, 6.602, 23.485], [8.015, 6.877, 19.428], [4.591, 4.762, 18.221], [4.509, 4.115, 21.722], [8.012, 2.646, 23.114], [9.761, 3.795, 23.547], [2.732, 9.278, 18.26], [2.744, 2.524, 16.477], [1.009, 6.646, 21.537], [8.4, 0.83, 14.504], [6.342, 9.485, 18.302], [4.394, 6.531, 16.119], [7.906, 0.54, 12.803], [2.466, 1.16, 15.4], [5.397, 5.681, 12.492], [9.128, 8.251, 13.874], [7.589, 6.824, 16.444], [3.986, 0.781, 14.51], [9.106, 1.574, 12.155], [1.145, 0.196, 18.176], [6.242, 0.573, 12.378], [2.663, 5.433, 19.815], [4.512, 1.526, 19.705], [7.647, 0.945, 16.283], [3.986, 7.478, 17.627], [9.499, 0.469, 16.563], [6.574, 7.817, 11.697], [10.187, 9.328, 14.62], [2.683, 9.992, 16.236], [4.676, 10.021, 17.768]]}, "structure_after_r2SCAN": {"cell_angstrom": [10.5, 10.5, 29.0], "elements": "Si O O Si O O Si O O O O O O O O O O O Si Si O Si O O O O Si Si O O Si O O Si Si O Si O Si Si O O O O Si Si O O O O O O O Si Si O O O Si Si Si O O Si O O O Si O O O Si O O O O Hf O O O O Hf O O O O Hf O O O O O O Hf O Hf O O Hf O O O O Hf Hf Hf Hf Hf O Hf Hf Hf Hf O Hf Hf Hf O Hf O O O O Hf O Hf O O O O O O O O O O Hf O O Hf O Hf O O O Ti Al Al Ti O Al Al O O O O O Al Al O O O O O O", "tags": "001001101000110110010000100110111011001001111000011011011100100101110101111211211112112222121222212212221121211121221122111221112212122211222112111111111111111111111", "positions_angstrom": [[9.808, 4.388, 6.248], [6.827, 3.411, 8.042], [9.194, 6.988, 12.466], [0.954, 9.727, 6.696], [6.502, 7.398, 5.7], [4.965, 6.623, 10.032], [2.92, 4.465, 9.357], [2.878, 5.903, 8.604], [8.554, 7.76, 10.008], [0.759, 0.532, 5.71], [5.803, 4.938, 6.252], [9.678, 7.114, 7.704], [4.805, 7.84, 14.859], [3.723, 1.409, 11.773], [9.866, 4.404, 7.863], [3.099, 8.324, 9.564], [6.243, 5.86, 16.23], [4.779, 7.23, 7.537], [6.358, 0.833, 6.684], [9.966, 1.669, 10.791], [8.28, 4.0, 5.854], [10.03, 7.358, 6.141], [0.396, 3.266, 5.756], [7.738, 0.859, 7.583], [6.48, 4.355, 10.486], [0.888, 8.255, 6.015], [6.811, 3.658, 6.446], [8.18, 7.892, 11.552], [2.195, 9.79, 11.479], [4.859, 0.7, 7.4], [0.081, 4.146, 9.257], [4.027, 7.954, 12.037], [6.701, 10.012, 15.973], [3.263, 0.778, 7.834], [5.845, 3.36, 9.353], [2.652, 4.823, 10.96], [3.914, 7.117, 8.88], [10.159, 9.804, 7.718], [5.332, 1.649, 11.709], [6.037, 6.415, 6.895], [4.265, 3.652, 8.861], [0.881, 1.218, 14.483], [5.772, 1.93, 10.137], [1.596, 3.636, 8.95], [5.206, 6.944, 11.604], [0.844, 1.93, 6.561], [7.196, 6.24, 8.054], [6.655, 10.052, 5.703], [10.175, 5.834, 5.574], [1.073, 1.511, 10.99], [0.217, 5.476, 10.18], [2.39, 1.992, 7.124], [1.583, 7.216, 11.544], [2.509, 0.78, 10.913], [7.415, 8.677, 6.097], [8.471, 9.259, 12.477], [9.717, 3.116, 10.135], [3.098, 0.822, 9.418], [9.21, 0.554, 8.23], [8.287, 7.394, 8.472], [10.106, 0.34, 14.865], [6.299, 2.237, 5.839], [8.869, 8.301, 5.453], [2.704, 8.311, 11.162], [10.222, 1.77, 7.76], [7.77, 4.519, 12.889], [5.622, 2.998, 12.568], [6.348, 4.359, 12.126], [7.6, 8.695, 7.739], [9.251, 0.53, 9.835], [2.43, 9.941, 7.364], [1.267, 5.62, 11.426], [7.098, 2.497, 16.544], [9.906, 5.552, 19.643], [6.55, 5.493, 19.67], [6.414, 9.063, 23.38], [6.643, 4.079, 17.716], [8.291, 5.639, 17.578], [2.916, 9.066, 23.381], [0.854, 3.042, 18.118], [0.586, 5.065, 12.788], [1.538, 1.638, 19.292], [1.05, 8.272, 17.77], [4.66, 6.66, 21.377], [6.08, 2.597, 19.115], [1.171, 5.547, 17.625], [4.658, 2.663, 22.953], [9.912, 6.624, 23.338], [1.162, 9.385, 21.568], [2.912, 3.811, 23.391], [3.37, 5.22, 15.916], [6.41, 1.37, 23.324], [8.563, 3.302, 18.588], [2.912, 10.5, 21.848], [1.154, 1.415, 21.368], [6.414, 10.501, 21.851], [4.658, 1.41, 21.368], [8.025, 8.161, 17.451], [9.913, 10.505, 21.854], [9.914, 9.068, 23.386], [9.745, 8.165, 19.516], [4.663, 9.383, 21.562], [8.162, 1.414, 21.372], [4.664, 7.917, 22.958], [10.013, 4.414, 17.572], [7.894, 1.643, 19.363], [1.16, 2.663, 22.958], [10.022, 9.658, 18.129], [6.407, 3.811, 23.381], [2.848, 4.172, 17.475], [1.154, 6.818, 19.232], [9.378, 5.157, 13.796], [8.165, 7.917, 22.959], [6.292, 8.016, 19.261], [6.41, 5.251, 21.857], [2.911, 5.252, 21.864], [4.584, 6.505, 19.208], [3.301, 2.591, 19.045], [1.163, 7.919, 22.963], [9.91, 1.372, 23.329], [9.711, 4.377, 15.572], [3.189, 0.22, 19.701], [6.214, 0.219, 19.728], [9.912, 5.254, 21.864], [8.166, 6.663, 21.376], [4.791, 9.673, 15.433], [8.726, 6.934, 14.887], [7.969, 0.197, 17.999], [8.163, 4.137, 21.571], [8.166, 9.386, 21.566], [2.912, 7.94, 19.597], [2.912, 6.624, 23.334], [9.88, 0.543, 19.684], [2.908, 1.369, 23.319], [1.161, 4.138, 21.576], [6.415, 6.621, 23.329], [8.168, 6.876, 19.284], [4.735, 4.742, 18.08], [4.658, 4.134, 21.566], [8.16, 2.665, 22.958], [9.91, 3.814, 23.39], [2.876, 9.273, 18.104], [2.904, 2.463, 16.343], [1.158, 6.666, 21.38], [8.522, 0.764, 14.416], [6.486, 9.472, 18.145], [4.56, 6.478, 15.951], [7.964, 0.493, 12.731], [2.618, 1.125, 15.24], [5.353, 5.602, 12.48], [9.277, 8.21, 13.784], [7.721, 6.794, 16.325], [4.153, 0.732, 14.376], [9.15, 1.574, 12.139], [1.302, 0.174, 18.031], [6.301, 0.505, 12.296], [2.815, 5.434, 19.675], [4.665, 1.524, 19.552], [7.803, 0.903, 16.165], [4.151, 7.442, 17.456], [9.669, 0.431, 16.436], [6.625, 7.69, 11.75], [10.353, 9.294, 14.487], [2.828, 9.948, 16.068], [4.818, 10.006, 17.608]]}, "run_times": ["melt and quench of 2 cells with the learned potential PET-MAD, 64 runs (165 atoms): 2,324 to 6,083 s each on 4 vCPUs (AMD EPYC, Intel Xeon).", "r²SCAN relaxation, 128 runs (165 atoms): 109 to 715 s each on 16 vCPUs (AMD EPYC, Intel Xeon).", "HSE06 single point, 4 runs (165 atoms): 461 to 932 s each on 16 vCPUs (AMD EPYC, Intel Xeon)."]}